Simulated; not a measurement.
{"formula": "NiRh2Se4", "space_group": "C2/m", "property": "magnetic moments under pressure", "method": {"name": "r²SCAN, from cells of slightly less and more volume with the shape and atoms relaxed, at 0 K", "program": "dft", "known_error": "In our tests of r²SCAN on three strongly magnetic metals, the net moment's fall with pressure was within 12% of the measured one in two of them, but three times too small in YFe₂, and in 29 crystals whose d ln m/d ln V was 1 or more, another meta-GGA found no magnetic order in half, and typically differed by a factor of two in the rest."}, "notes": ["The remaining notes are on the crystal's structure and ground state.", "A real form can lie above another if it is made at high pressure or temperature. DFT can also misrank two forms, as r²SCAN puts rutile above anatase, and hcp Co above bcc.", "Without a U, r²SCAN can turn an insulating sulfide or selenide with moments into a metal, as r²SCAN did GaV₄S₈ in our tests, though most such metals had no gap in HSE06 either.", "r²SCAN can give a metal moments that are too large, or that the real one lacks, and can choose the wrong order."], "caution": "The crystal's structure or ground state is in some doubt; see the notes after the results.", "values": {"log_moment_slope_with_log_volume": 2.03, "hydrostatic_bulk_modulus_GPa": 73.3}, "structure": {"cell": {"a": 12.594, "b": 3.683, "c": 6.402, "beta": 119.86}, "sites": [["Ni", "2a", 0, 0, 0], ["Rh", "4i", 0.2603, 0, 0.2732], ["Se", "4i", 0.1263, 0, 0.4543], ["Se", "4i", 0.3699, 0, 0.0309]], "relaxed_in": "r²SCAN", "starting_structure": "a measured one from the Crystallography Open Database"}, "ground_state": {"method": "r²SCAN", "program": "dft", "energy_above_hull_meV_per_atom": 49, "magnetic_order": "antiferromagnetic"}, "notes_on_the_results": {"notes": ["With 2% less and more volume (steps of 0.02 in ln V), and the shape and atoms relaxed, in the same magnetic order, the pressure changes by +1.51 and −1.42 GPa, which is a bulk modulus of 73.3 GPa. Each 1% of volume changes a by 0.58%, b by 0.15% and c by 0.25%, and the angles too.", "The integral of the spin density's size, which is 0.23 μB per atom, changes by −4.74% when squeezed and by +3.38% when stretched, so d ln m/d ln V is 2.03.", "The remaining notes are on the crystal's structure and ground state.", "The crystal lies 49 meV per atom above another structure of this formula, one built by analogy with a form of NiRh₂S₄, in space group Fd-3m.", "A non-collinear magnetic order, of which none was calculated, is likely to be lower."]}, "run_times": {"this_property": ["r²SCAN relaxation in a fixed cell, 7 runs (14 atoms, 336 k-points, spin-polarised): from 40 s (3 steps) to 80 s (4 steps) on 16 vCPUs (AMD EPYC), summing to 7.2 min."]}}